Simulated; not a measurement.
{"formula": "CoSb2", "space_group": "Pnnm", "property": "Raman spectrum", "method": {"name": "harmonic modes at Γ, from force constants by perturbation theory in r²SCAN", "program": "The DFT code, with our own scripts for the modes and their symmetries", "known_error": "In our tests on 8 metals, half of 23 measured Raman lines were met within 2.1%, but three were 13 to 15% off."}, "notes": ["The lines' areas aren't calculated.", "The k-points can move a metal's low modes far: in our tests a denser mesh raised one by half in one metal, and made a large imaginary one real in another.", "Wavevectors q are in the reciprocal axes of the conventional cell.", "The values leave out spin–orbit coupling.", "The remaining notes are on the crystal's structure and ground state.", "A real form can lie above another if it is made at high pressure or temperature. DFT can also misrank two forms, as r²SCAN puts rutile above anatase, and hcp Co above bcc.", "r²SCAN puts the magnetic metals Cr, Fe and Co too low in energy beside many of their compounds, so one that has been made can seem unstable, most of all where that element is among its competing phases."], "caution": "Some of these results are doubtful; see the notes after them.", "structure": {"cell": {"a": 5.575, "b": 6.386, "c": 3.391}, "sites": [["Co", "2a", 0, 0, 0], ["Sb", "4g", 0.2006, 0.3581, 0]], "relaxed_in": "r²SCAN", "starting_structure": "a calculated one from the Materials Project"}, "values": {"lines_allowed_by_symmetry": 6, "strongest_line_cm-1": null, "strongest_line_percent_of_area": null, "strongest_line_efficiency_1e-9_per_cm_per_sr": null, "total_efficiency_1e-9_per_cm_per_sr": null, "lines": [{"frequency_cm-1": 104, "symmetry": "B2g", "kinetic_energy_and_motion": "Sb 100%"}, {"frequency_cm-1": 111, "symmetry": "B3g", "kinetic_energy_and_motion": "Sb 100%"}, {"frequency_cm-1": 155, "symmetry": "Ag", "kinetic_energy_and_motion": "Sb 100%"}, {"frequency_cm-1": 163, "symmetry": "Ag", "kinetic_energy_and_motion": "Sb 100%"}, {"frequency_cm-1": 180, "symmetry": "B1g", "kinetic_energy_and_motion": "Sb 100%"}, {"frequency_cm-1": 190, "symmetry": "B1g", "kinetic_energy_and_motion": "Sb 100%"}], "optical_modes_by_where_symmetry_allows_them": {"Raman": "2Ag + 2B1g + B2g + B3g", "infrared": "B1u + 3B2u + 3B3u", "neither Raman nor infrared": "2Au"}}, "ground_state": {"method": "r²SCAN", "program": "dft", "energy_above_hull_meV_per_atom": 46, "magnetic_order": "none"}, "notes_on_the_results": {"notes": ["In r²SCAN the crystal has no gap, so any laser would be in resonance.", "Its harmonic spectrum, by frozen waves, has a mode of 91i cm⁻¹ at q = (1/2, 0, 1/2), so the crystal may distort at 0 K, and all of this is for the undistorted structure.", "The remaining notes are on the crystal's structure and ground state.", "Another structure of this formula, one from the Materials Project in space group P2_1/c, lies 10 meV per atom below the crystal."]}, "run_times": {"this_property": ["r²SCAN DFPT Γ-point phonons with their ground state (6 atoms, 756 k-points): 8.8 min on 16 vCPUs (AMD EPYC)."]}}